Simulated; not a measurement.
{"formula": "LaP5O14", "space_group": "P2_1/c", "property": "lattice thermal conductivity", "of": {"temperature_K": 600}, "method": {"name": "the phonons' Boltzmann equation with three-phonon, four-phonon and isotope scattering, and wave-like tunnelling between branches, on forces from r²SCAN", "program": "The DFT code, phono3py 4.13 and FourPhonon 1.3, with our own scripts for the force constants", "known_error": "In our tests near 300 K, some in PBEsol, crystals that were too anharmonic for this method or had imaginary modes came out at 0.3 to 4 times the measured value."}, "notes": ["The crystal is taken as perfectly ordered, and any mixing of its elements on one kind of site, as in a solid solution, would usually lower the conductivity, and greatly if their masses differ widely.", "An element's sites are numbered in the order in which the structure lists them.", "Wavevectors q are in the reciprocal axes of the conventional cell.", "The remaining notes are on the crystal's structure and ground state.", "The gap in r²SCAN is typically 20 to 30% too narrow, by our tests."], "caution": "Some of these results are doubtful; see the notes after them.", "values": {"conductivity_W_per_m_K": null}, "structure": {"cell": {"a": 8.828, "b": 9.157, "c": 13.162, "beta": 90.67}, "sites": [["La", "4e", 0.2233, 0.1896, 0.0016], ["P", "4e", 0.0102, 0.5081, 0.7071], ["P", "4e", 0.1874, 0.7485, 0.4996], ["P", "4e", 0.2528, 0.5481, 0.1639], ["P", "4e", 0.2767, 0.5521, 0.8376], ["P", "4e", 0.4919, 0.0025, 0.8226], ["O", "4e", 0.0351, 0.6844, 0.992], ["O", "4e", 0.0824, 0.1187, 0.8466], ["O", "4e", 0.0866, 0.1125, 0.1539], ["O", "4e", 0.0882, 0.5665, 0.2043], ["O", "4e", 0.1328, 0.5989, 0.7741], ["O", "4e", 0.211, 0.589, 0.498], ["O", "4e", 0.27, 0.0935, 0.3831], ["O", "4e", 0.2747, 0.6915, 0.1007], ["O", "4e", 0.2824, 0.0877, 0.6087], ["O", "4e", 0.2971, 0.682, 0.9139], ["O", "4e", 0.3605, 0.5793, 0.2563], ["O", "4e", 0.4144, 0.582, 0.767], ["O", "4e", 0.4171, 0.1143, 0.1295], ["O", "4e", 0.4236, 0.1207, 0.883]], "relaxed_in": "r²SCAN", "starting_structure": "a calculated one from the Materials Project"}, "ground_state": {"method": "r²SCAN", "program": "dft", "energy_above_hull_meV_per_atom": 0, "magnetic_order": "none"}, "notes_on_the_results": {"notes": ["The conductivity isn't settled, since the calculation gives its phonons a mean width of 11.4% of their frequencies, which is too wide for the method, whose limit is 8%. That width may be the method's error, since the crystal has stiff bonds, with phonons up to 1386 cm⁻¹, and where such bonds swing, as in a molecular ion, this method can overstate four-phonon scattering. Without four-phonon scattering, whose calculated rates are unsure once they are so high, the mean width would be 3.8%. The fitted force constants give no imaginary phonon.", "The solution itself came to 1.01 W/(m K), as a mean over directions. That and the figures below may be far off, and count as no values. In our tests, crystals that were too anharmonic mostly came out at 0.4 to 0.9 times their measured conductivities, but CuI at 4 times. The force constants were fitted to the forces in 70 randomly displaced supercells, with Born charges found by perturbation theory with r²SCAN.", "By direction, the solution came to 1.30 W/(m K) along a, 0.67 along b and 1.07 along c.", "The heat capacity is 2.62 MJ/(m³ K). In displacements as large as classical thermal motion's, the cubic forces are 18% of the harmonic ones. The strongest bonds set that figure, which says little of a loosely held atom. Over all the modes, most of which carry little heat, the phonons' widths are on average 11.4% of their frequencies, and would be 3.8% without four-phonon scattering. Four-phonon collisions make 44% of the scattering of those that carry the heat.", "Half of the heat is carried by phonons below 257 cm⁻¹, and nine tenths below 719, in a spectrum that reaches 1386 and whose widest gap runs from 789 to 938. Half is carried by free paths of over 0.50 nm, in modes that hold 4.0% of the heat capacity. Half is carried by phonons that are faster than 1.6 km/s, and half by those that live longer than 0.36 ps. These medians follow whichever modes still carry the heat, so more scattering can raise them.", "By frequency, in steps of 200 cm⁻¹ from zero, the shares of the heat are 45, 25, 15, 6, 2 and 5%, with 2% above 1200. By branch, counted from the lowest at each wavevector, the first 6 carry 13, 8, 6, 2, 1 and 1%, and the other 234 together 70%.", "These are the 8 modes with the largest shares of the heat on this mesh of 45 wavevectors, each with its number of equivalent wavevectors, its frequency, speed and lifetime, and their joint share: branch 1 at q = (0, 0, 1/3), ×2, 25 cm⁻¹, 3.0 km/s, 4.3 ps, 6.1%; branch 1 at q = (1/5, 0, 0), ×2, 21 cm⁻¹, 2.6 km/s, 3.0 ps, 2.6%; branch 2 at q = (1/5, 0, −1/3), ×2, 37 cm⁻¹, 3.0 km/s, 2.1 ps, 2.4%; branch 3 at q = (0, 0, 1/3), ×2, 45 cm⁻¹, 3.3 km/s, 1.3 ps, 2.3%; branch 2 at q = (1/5, 1/3, 0), ×4, 44 cm⁻¹, 2.4 km/s, 0.81 ps, 1.6%; branch 3 at q = (2/5, 0, 0), ×2, 54 cm⁻¹, 3.0 km/s, 1.5 ps, 1.4%; branch 1 at q = (1/5, 0, 1/3), ×2, 32 cm⁻¹, 2.8 km/s, 1.3 ps, 1.3%; branch 2 at q = (1/5, 0, 0), ×2, 28 cm⁻¹, 3.7 km/s, 0.73 ps, 1.3%. The modes nearest Γ also stand for the longer waves that the mesh misses, so their shares, and those of the lowest frequencies, depend on the mesh. The four-phonon rates are sampled at random, so the lifetime and share of a mode that is scattered mostly that way can be far off.", "It would be 31% higher without four-phonon scattering, the same with one isotope of each element, and the same by relaxation times, which treat every collision as resisting the flow. Tunnelling between modes gives 82% of it, or 0.83 W/(m K), which is left out of the shares of the heat above. In grains of 100 nm, whose walls scatter every phonon, it is 1.01 W/(m K), or 100% as much. That includes 0.83 W/(m K) of tunnelling, which was calculated again with the walls' scattering added to the modes' widths. Of the heat in those grains, tunnelling aside, half is carried below 258 cm⁻¹ and nine tenths below 723, and the lowest three branches carry 26%. With tunnelling, the conductivity within such a grain is 1.29 W/(m K) along a, 0.67 along b and 1.07 along c. Tunnelling isn't calculated again for the mean values without four-phonon scattering and with one isotope of each element, but is held at 0.83 W/(m K).", "By the fitted force constants, the lowest optical mode at Γ is 52 cm⁻¹, with 78% of its kinetic energy on O (16% on O4 and 13% on O5) and 15% on P; and the lowest mode of the waves that double the cell, at q = (0, 1/2, 0), is 35 cm⁻¹, with 70% of its kinetic energy on O (10% on O6) and 24% on P. Under 40 cm⁻¹ the fit can be off by tens of cm⁻¹, and can hide a weak instability. A mode can be low because its atoms are heavy, so these shares needn't show which atom is held most loosely.", "At 600 K its phonons are strongly damped. Heat then also shifts their frequencies, which is left out, and can change the value by a third or more. The widths and the four-phonon share may be too high, and the conductivity too low, since the crystal has stiff bonds, with phonons up to 1386 cm⁻¹, and where such bonds swing, as in a molecular ion, this method can overstate four-phonon scattering.", "A separate calculation of its harmonic spectrum, by frozen waves, found no imaginary mode at its own wavevectors."]}, "run_times": {"this_property": ["Drawing of randomly displaced supercells: 27 s on 4 vCPUs (AMD EPYC).", "r²SCAN single point, 74 runs: from 12 s (240 atoms, 1 k-point) to 4.8 min (400 atoms, 4 k-points) on 16 vCPUs, summing to 88 min.", "r²SCAN DFPT permittivity and Born charges with their ground state (80 atoms, 12 k-points, further k-points of its own for the field's response): 2.1 min on 16 vCPUs (Intel Xeon).", "phono3py and FourPhonon, phonon Boltzmann transport with three-phonon scattering and randomly sampled four-phonon processes, after a fit of force constants to given forces (80 atoms, 45 three-phonon q-points): 71 min on 16 vCPUs (Intel Xeon).", "Together these used 43 vCPU-hours."]}}